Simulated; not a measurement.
{"conductor": "MoSi2 (C11b)", "boundary": "(107)[010] symmetric tilt boundary", "disorientation_deg": 39, "series": ["The resistance of grain boundaries in MoSi2 (C11b): symmetric tilt about [010]", "The resistance of the (107)[010] symmetric tilt boundary in C11b conductors"], "method": "Landauer transmission at zero bias between two semi-infinite perfect crystals, from plane-wave PAW DFT in our DFT code, in r²SCAN, PBEsol and LAK (the meta-GGA of Lebeda, Aschebrock and Kümmel), all on one structure. The junction's potential comes from a slab of 197 atoms, with about 25 Å or more of each crystal, k-points that span 38 Å or more, a Gaussian smearing of 0.1 eV and no search for lower electronic states. In r²SCAN and PBEsol the program then solved that slab again with Fermi–Dirac occupations at 300 K, on k-points that it chose for an error of 1% in the resistance (595 inequivalent ones in r²SCAN, where the table of runs counts the first run's). Each crystal's potential comes from a bulk run of its own. The plane waves fade out smoothly around 450 eV in r²SCAN, 300 eV in PBEsol and 570 eV in LAK. The conductance per area, G, is averaged over the electrons' energies at 300 K, with the atoms at rest, and is summed over 772 inequivalent k-points in r²SCAN, which the program refined. With G₁ and G₂ the perfect crystals' ballistic conductances, the specific resistance is 1/G − (1/G₁ + 1/G₂)/2, a formula that takes the arriving electrons' directions to be randomised. 1 fΩ m² is 10⁻¹⁵ Ω m². In LAK we left out the program's second self-consistent run, at 300 K and on refined k-points.", "structure_found_by": "The clean boundary is flat, ordered and at 0 K. 1,092 trials on interatomic potentials, ranked by the learned potential PET-MAD, proposed its forms, at the crystal's own composition. r²SCAN relaxed the best in a periodic bicrystal, whose boundaries are about 13 Å apart, and this is the lowest that ended soundly, or the simplest that ties with it. It was then set between two perfect crystals at r²SCAN's lattice, which were held at the offset of that bicrystal's grains, and r²SCAN relaxed the 20 Å between them again, in a slab with about 7 Å or more of each.", "tests": "On 15 ordered grain boundaries in 11 conductors, 25 Å of each crystal in the slab changed the resistance by at most 0.5%. Relaxing a region about 10 Å thicker around each of those boundaries changed its resistance by at most 2%. As a second code, SIESTA with TBtrans repeated 200 of our smaller ordered boundaries in PBEsol, on the same structures and by the same formula. Of those, 95 had a guest, and 183 were drawn at random. It gave no result on 2 more. Our DFT code's whole resistance differed from SIESTA's by a median 1.3%, and by at most 20%.", "lab_check": "We found no usable measurement of the resistance of a boundary or fault in such a compound. On elemental metals' clean boundaries this method missed its lab check, as in earlier studies, since real polycrystals resisted up to several times as much.", "doubts": ["Some of these results are doubtful; see the notes after them."], "results": {"r²SCAN": {"specific_resistance_fOhm_m2": 10.1, "conductance_per_fOhm_m2": 0.05669, "perfect_crystal's_ballistic_conductance_per_fOhm_m2": 0.133, "percent_of_channels_reflected": 57.3, "program's_estimate_of_the_k_sum's_error_in_the_conductance_percent": 0.6}, "PBEsol": {"specific_resistance_fOhm_m2": 9.01, "conductance_per_fOhm_m2": 0.06407, "perfect_crystal's_ballistic_conductance_per_fOhm_m2": 0.151, "percent_of_channels_reflected": 57.7, "program's_estimate_of_the_k_sum's_error_in_the_conductance_percent": 0.7}, "LAK": {"specific_resistance_fOhm_m2": 11.8, "conductance_per_fOhm_m2": 0.04874, "perfect_crystal's_ballistic_conductance_per_fOhm_m2": 0.115, "percent_of_channels_reflected": 57.6, "program's_estimate_of_the_k_sum's_error_in_the_conductance_percent": 0.9}}, "range_across_methods_as_percent_of_their_mean": 27.2, "resistivity_that_one_such_boundary_across_a_line_every_10_nm_would_add_uOhm_cm": {"r²SCAN": 101, "PBEsol": 90.1, "LAK": 118}, "copper_calculated_likewise": {"boundary": "Σ5 (210)[001] symmetric tilt boundary", "specific_resistance_fOhm_m2": {"r²SCAN": 0.142, "PBEsol": 0.14, "LAK": 0.146}, "this_boundary's_over_that": {"r²SCAN": 71, "PBEsol": 64, "LAK": 81}}, "the_boundary": {"about": "In r²SCAN, for the clean boundary in the periodic bicrystal. A bond joins unlike atoms within 3.28 Å. An atom is disturbed if its neighbours lie, as a root mean square, over a tenth of the shortest bond from their places in either grain.", "lattice_constants_A": [3.202, 3.202, 7.818], "energy_J_m2": 2.127, "excess_volume_A3_per_A2": 0.28, "repeat's_area_A2": 38.0, "the_boundary's_plane_is": "no mirror or glide plane", "disturbed_atoms_per_nm2": 36.8, "net_bonds_missing_per_nm2": 15.8, "shortest_distances_A": {"bicrystal": {"Mo–Mo": 3.12, "Mo–Si": 2.48, "Si–Si": 2.25}, "bulk": {"Mo–Mo": 3.2, "Mo–Si": 2.6, "Si–Si": 2.58}}}, "its_electrons": {"method": "r²SCAN", "percent_reflected_at_0.15_eV_below_the_Fermi_level_at_it_and_0.15_eV_above": [62, 57, 56]}, "structure": {"repeat_in_the_plane_A": [[3.2018, 0.0, 0.0], [1.6009, 11.8685, 0.0]], "lower_crystal": {"fills_the_heights_below_A": 3.142, "vectors_A": [[3.2018, 0.0, 0.0], [1.6009, 11.8685, 0.0], [0.0, -3.0231, 1.0546]], "atoms_A": [["Mo", 2.401, -1.54, 1.56], ["Si", 2.401, -0.677, 4.035], ["Si", 2.401, 0.171, 6.467]]}, "atoms_between_A": [["Si", 2.401, 9.246, 3.302], ["Mo", 0.8, 4.284, 3.674], ["Si", 4.002, 11.192, 4.04], ["Si", 2.401, 6.224, 4.351], ["Mo", 0.8, 1.258, 4.737], ["Si", 4.002, 8.18, 5.088], ["Si", 2.401, 3.196, 5.406], ["Mo", 2.401, 10.109, 5.791], ["Si", 0.8, 5.158, 6.132], ["Si", 2.401, 0.168, 6.483], ["Mo", 2.401, 7.092, 6.829], ["Si", 0.8, 2.117, 7.198], ["Si", 4.002, 9.033, 7.541], ["Mo", 2.401, 4.065, 7.87], ["Si", 2.401, 10.943, 8.295], ["Si", 4.002, 6.016, 8.554], ["Mo", 2.401, 1.046, 8.976], ["Si", 2.401, 7.972, 9.289], ["Si", 0.8, 2.997, 9.607], ["Mo", 4.002, 9.854, 10.015], ["Si", 2.401, 4.949, 10.316], ["Si", 2.401, 11.761, 10.724], ["Mo", 4.002, 6.849, 11.008], ["Si", 2.401, 2.101, 11.305], ["Si", 2.401, 8.644, 11.742], ["Mo", 0.8, 3.922, 12.099], ["Si", 2.401, 5.896, 12.731], ["Si", 2.401, 0.533, 12.914], ["Mo", 2.401, 10.515, 13.369], ["Si", 4.002, 8.54, 13.872], ["Si", 2.401, 3.414, 13.951], ["Mo", 0.8, 1.577, 14.611], ["Si", 2.401, 6.464, 14.931], ["Si", 4.002, 11.471, 15.199], ["Mo", 0.8, 4.538, 15.602], ["Si", 2.401, 9.546, 15.826], ["Si", 2.401, 2.633, 16.322], ["Mo", 4.002, 7.61, 16.506], ["Si", 0.8, 0.678, 16.99], ["Si", 2.401, 5.65, 17.305], ["Mo", 4.002, 10.6, 17.641], ["Si", 0.8, 3.71, 18.045], ["Si", 2.401, 8.686, 18.313], ["Mo", 2.401, 1.765, 18.741], ["Si", 4.002, 6.742, 19.063], ["Si", 2.401, 11.691, 19.401], ["Mo", 2.401, 4.807, 19.769], ["Si", 4.002, 9.746, 20.123], ["Si", 0.8, 2.859, 20.47], ["Mo", 2.401, 7.815, 20.8], ["Si", 2.401, 0.899, 21.193], ["Si", 0.8, 5.882, 21.515], ["Mo", 2.401, 10.831, 21.87], ["Si", 2.401, 3.934, 22.251], ["Si", 4.002, 8.897, 22.564]], "upper_crystal": {"fills_the_heights_above_A": 22.748, "vectors_A": [[-3.2018, 0.0, 0.0], [-1.6009, -11.8685, 0.0], [0.0, 3.0231, 1.0546]], "atoms_A": [["Mo", 2.401, 13.409, 14.495], ["Si", 2.401, 12.545, 16.97], ["Si", 2.401, 11.697, 19.401]]}}, "notes_on_the_results": {"doubts": ["In r²SCAN, PBEsol and LAK: a crystal has few channels. ", "In the transmission's longer slab r²SCAN leaves a force of 0.15 eV/Å on a relaxed atom."]}, "run_times": ["r²SCAN relaxation between two leads, in our DFT code (95 atoms): 14 s on one H200.", "r²SCAN transmission in our DFT code (197 atoms): 5,310 s on one H200.", "PBEsol transmission in our DFT code (197 atoms): 800 s on one H200.", "transmission in our DFT code, with no result as it passed its time limit: 7,204 s on one H200.", "transmission in our DFT code, with no result as it passed its time limit: 36,004 s on 32 vCPUs (AMD EPYC).", "LAK transmission in our DFT code (197 atoms): 146 s on one H200."]}